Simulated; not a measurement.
{"formula": "C7H6ClFN2S", "space_group": "P-1", "property": "relaxed structure and formation energy", "method": {"name": "r²SCAN+rVV10", "program": "dft", "known_error": "On molecular and organic crystals with hydrogen in our tests, none with a Hubbard U, it put 14 formation energies 0.1 eV per atom below their measured enthalpies, and made volumes 5% too small, on average. Its competing phases and elements may have used any of our builds. Put on one zero, their energies agreed within 0.13 meV per atom in nine of ten, but about one magnetic run in fifty ended in another state."}, "notes": ["The hull is built from a list of measured and predicted phases of these elements, in the same method. Most of those were relaxed by a learned potential and then loosely by DFT, which in a few left the potential's cell as it was.", "The formation energy leaves out zero-point energy, which matters with so much hydrogen, and in our tests those of compounds rich in N–H bonds lay 0.06 to 0.19 eV per atom below their measured enthalpies.", "The cohesive energy is relative to free atoms, and not to free molecules.", "An organic compound can lie far above the hull and still keep, since its bonds change only over high barriers.", "The groups are judged by their atoms' distances, and leave out bonds to metals.", "A label such as C1 counts that element's sites, in the structure's order.", "Our list of phases has no other structure of this formula, so none was compared.", "In a crystal of molecules, the gap in r²SCAN+rVV10 was typically 35 to 45% narrower than by G₀W₀ in our tests."], "structure": {"cell": {"a": 5.339, "b": 8.38, "c": 9.471, "alpha": 104.18, "beta": 95.66, "gamma": 93.76}, "sites": [["C", "2i", 0.074, 0.446, 0.2493], ["C", "2i", 0.0883, 0.7877, 0.0131], ["C", "2i", 0.134, 0.3141, 0.0023], ["C", "2i", 0.1454, 0.6587, 0.7636], ["C", "2i", 0.2142, 0.4323, 0.1317], ["C", "2i", 0.229, 0.7741, 0.8959], ["C", "2i", 0.3731, 0.7691, 0.5905], ["H", "2i", 0.1367, 0.5373, 0.3513], ["H", "2i", 0.1212, 0.9217, 0.6865], ["H", "2i", 0.3285, 1.0094, 0.5896], ["H", "2i", 0.348, 0.5287, 0.6005], ["H", "2i", 0.3855, 0.5127, 0.1401], ["H", "2i", 0.4039, 0.8519, 0.9078], ["N", "2i", 0.2694, 0.9109, 0.6273], ["N", "2i", 0.2913, 0.6433, 0.6451], ["S", "2i", 0.3967, 0.2553, 0.5232], ["Cl", "2i", 0.1965, 0.9245, 0.1794], ["F", "2i", 0.2703, 0.2985, 0.8887]], "relaxed_in": "r²SCAN+rVV10", "before_relaxation": {"source": "a measured one from the Crystallography Open Database", "space_group": "P-1", "cell": {"a": 5.464, "b": 8.392, "c": 9.647, "alpha": 105.23, "beta": 94.45, "gamma": 95.32}, "sites": [["C", "2i", 0.0693, 0.447, 0.2534], ["C", "2i", 0.0877, 0.7853, 0.0102], ["C", "2i", 0.1326, 0.3185, 0.0087], ["C", "2i", 0.1497, 0.6583, 0.7632], ["C", "2i", 0.2116, 0.4358, 0.1384], ["C", "2i", 0.2307, 0.7731, 0.8958], ["C", "2i", 0.376, 0.7698, 0.5923], ["H", "2i", 0.1206, 0.5248, 0.3415], ["H", "2i", 0.148, 0.914, 0.6781], ["H", "2i", 0.322, 0.9896, 0.5967], ["H", "2i", 0.346, 0.549, 0.6111], ["H", "2i", 0.3575, 0.5062, 0.1486], ["H", "2i", 0.3794, 0.8412, 0.9075], ["N", "2i", 0.2726, 0.9101, 0.6294], ["N", "2i", 0.299, 0.6439, 0.6472], ["S", "2i", 0.3989, 0.2526, 0.5215], ["Cl", "2i", 0.1894, 0.9234, 0.1762], ["F", "2i", 0.2708, 0.3049, 0.8969]]}}, "values": {"formation_energy_eV_per_atom": -0.197, "energy_above_hull_meV_per_atom": 280, "cohesive_energy_eV_per_atom": 4.8, "band_gap_eV": 3.43, "gap_is_direct": false, "least_direct_gap_eV": 3.45, "density_g_per_cm3": 1.67, "volume_Å3_per_atom": 11.31, "magnetic_order": "none", "covalent_groups_of_non_metals_per_formula_unit": {"C7H6ClFN2S": 1}, "dimensions_of_bonding": 0, "is_polar": false, "nearest_neighbours_Å": {"H–N": 1.01, "C–H": 1.08, "C–N": 1.33, "C–F": 1.34, "C–C": 1.38, "C–S": 1.7, "C–Cl": 1.73}, "neighbours": {"C1, C5 and C6": "1 H at 1.08 Å and 2 C at 1.38 to 1.39 Å (C–C–C 119 to 120°)", "C2": "2 C at 1.39 Å (120° apart) and 1 Cl at 1.73 Å", "C3": "1 F at 1.34 Å and 2 C at 1.38 and 1.39 Å", "C4": "2 C at 1.39 Å and 1 N at 1.41 Å", "C7": "2 N at 1.33 and 1.35 Å (118° apart) and 1 S at 1.70 Å", "H1, H5 and H6": "1 C at 1.08 Å", "H2": "1 N at 1.01 Å, facing 1 Cl at 2.46 Å (N–H···Cl 154°)", "H3 and H4": "1 N at 1.02 to 1.03 Å, facing 1 S at 2.27 to 2.31 Å (N–H···S 167 to 169°)", "N1": "2 H at 1.01 and 1.02 Å (118° apart) and 1 C at 1.33 Å", "N2": "1 H at 1.03 Å and 2 C at 1.35 and 1.41 Å (C–N–C 125°)", "S": "1 C at 1.70 Å", "Cl": "1 C at 1.73 Å", "F": "1 C at 1.34 Å"}, "lowest_mixture_of_other_formulas": [{"formula": "C", "share_of_atoms": 0.389}, {"formula": "NH4Cl", "space_group": "P-43m", "share_of_atoms": 0.333, "formation_energy_eV_per_atom": -0.706, "structure_is_from": "the Materials Project"}, {"formula": "NH4(HF)3F", "space_group": "R3c", "share_of_atoms": 0.111, "formation_energy_eV_per_atom": -1.365, "structure_is_from": "the Materials Project"}, {"formula": "NH4HF2", "space_group": "Pmna", "share_of_atoms": 0.074, "formation_energy_eV_per_atom": -1.183, "structure_is_from": "the Materials Project"}, {"formula": "S", "share_of_atoms": 0.056}, {"formula": "N2", "space_group": "P4_2/mnm", "share_of_atoms": 0.037, "formation_energy_eV_per_atom": -0.047, "structure_is_from": "the Materials Project"}], "energy_above_that_mixture_meV_per_atom": 280}, "measured": ["Measured at an unlisted temperature: a = 5.464 Å, b = 8.392 Å, c = 9.647 Å, α = 105.23°, β = 94.45° and γ = 95.32° (Acta Crystallographica E, 2007; COD 2211938). The relaxed volume is 3.7% smaller. In the measured cell, the relaxed fractional coordinates put every atom but H within 0.09 Å of its measured place, and every H within 0.20 Å. A measured place of H is often rough, above all where it was found with X-rays, which hardly see H and put it too near the atom that it is bonded to.", "Measured: volume 11.74 Å³/atom (100 K, diffraction)."], "notes_on_the_results": {"notes": ["DFT reaches this structure both by itself and after a learned potential has taken the relaxation's first steps. No distortion of lower symmetry was looked for, except any that an order of spins or orbitals brings, so the crystal may be unstable against one.", "The strongest bonds, judged by their lengths, form separate C₇H₆N₂SClF groups, and the shortest contact between those is H–S at 2.27 Å. Between atoms other than H it is N–Cl at 3.26 Å.", "The formation energy is relative to graphite, H₂ molecules, N₂ molecules, orthorhombic S₈, Cl₂ molecules and F₂ molecules.", "No moments survive from a start with parallel spins.", "The band gap is indirect, from the zone-boundary point k = (0.5, 0, −0.5) to a point near k = (0.45, −0.2, 0.28). At their nearest, the two edges' k-points lie 0.25 Å⁻¹ apart. The least direct gap lies at the zone-boundary point k = (0.5, 0, −0.5). Here k is in the reciprocal axes of the conventional cell."]}, "run_times": {"relaxation_and_ground_state": ["The learned potential PET-MAD, first guess at the structure, which DFT may not use (36 atoms): 21 s on 4 vCPUs (Intel Xeon).", "r²SCAN+rVV10 single point, 2 runs (36 atoms, spin-polarised): 11 s (24 k-points) and 14 s (30 k-points) on 16 vCPUs (AMD EPYC).", "r²SCAN+rVV10 relaxation, 5 runs (36 atoms): from 8 s (24 k-points, 2 steps) to 31 s (24 k-points, 15 steps) on 16 vCPUs (AMD EPYC), summing to 93 s.", "r²SCAN+rVV10 single point with band energies, 3 runs (36 atoms, 24 k-points): from 8 s (bands at 15 k-points) to 12 s (bands at 115 k-points) on 16 vCPUs (AMD EPYC), summing to 30 s.", "Together these used 41 vCPU-minutes."]}}